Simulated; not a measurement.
{"formula": "ZnMnF4", "space_group": "Cc", "property": "relaxed structure and formation energy", "method": {"name": "r²SCAN+U (U = 1.7 eV on Mn)", "program": "dft", "known_error": "On oxides and halides with a U in our tests, it missed measured formation enthalpies by 0.03 eV per atom and volumes by 1% on average. Its competing phases and elements may have used any of our builds. Put on one zero, their energies agreed within 0.13 meV per atom in nine of ten, but about one magnetic run in fifty ended in another state."}, "notes": ["The hull is built from a list of measured and predicted phases of these elements, in the same method. Most of those were relaxed by a learned potential and then loosely by DFT, which in a few left the potential's cell as it was.", "The energies of the metals with a U, and of O₂, F₂ and Cl₂, each have a shift that is fitted to measured formation enthalpies.", "In our tests on fluorides of Cr and Co, the method favoured the metal's higher valence by about 0.2 eV per metal atom, which bears on the energy above the hull.", "A label such as F1 counts that element's sites, in the structure's order.", "The formation energy is relative to hcp Zn, Mn's fitted energy and F₂'s fitted energy.", "In our tests on five chlorides and bromides, the gap in r²SCAN with a U was up to 1.5 eV too narrow. We have tested no fluoride, whose gap may be several eV too narrow.", "r²SCAN+U can choose the wrong magnetic order, or give one to a crystal that really has none."], "structure": {"cell": {"a": 11.104, "b": 5.285, "c": 5.126, "beta": 112.26}, "sites": [["Zn", "4a", 0, 0.2049, 0], ["Mn", "4a", 0.2447, 0.2375, 0.7686], ["F", "4a", 0.12, 0.0572, 0.3917], ["F", "4a", 0.1421, 0.4306, 0.9992], ["F", "4a", 0.3678, 0.0923, 0.5631], ["F", "4a", 0.3992, 0.405, 0.0909]], "relaxed_in": "r²SCAN+U (U = 1.7 eV on Mn)", "before_relaxation": {"source": "a calculated one from the Materials Project", "space_group": "P1", "cell": {"a": 5.202, "b": 5.289, "c": 6.298, "alpha": 114.05, "beta": 113.03, "gamma": 90}, "sites": [["Zn", "1a", 0, 0, 0], ["Zn", "1a", 0.4892, 0.4799, 0.0003], ["Mn", "1a", 0.2453, 0.7391, 0.4985], ["Mn", "1a", 0.7468, 0.2432, 0.5042], ["F", "1a", 0.0798, 0.6629, 0.7473], ["F", "1a", 0.1452, 0.1667, 0.7639], ["F", "1a", 0.3455, 0.319, 0.2559], ["F", "1a", 0.411, 0.8156, 0.2479], ["F", "1a", 0.5867, 0.564, 0.7574], ["F", "1a", 0.643, 0.0598, 0.7504], ["F", "1a", 0.8424, 0.4208, 0.245], ["F", "1a", 0.9226, 0.9342, 0.2629]]}}, "values": {"formation_energy_eV_per_atom": -2.73, "energy_above_hull_meV_per_atom": 49, "band_gap_eV": 3.38, "gap_is_direct": false, "least_direct_gap_eV": 3.6, "density_g_per_cm3": 4.68, "volume_Å3_per_atom": 11.6, "magnetic_order": "antiferromagnetic", "kind_of_order_is_decided_in_this_method": true, "net_moment_μB_per_formula_unit": 0.0, "dimensions_of_bonding": 3, "is_polar": true, "nearest_neighbours_Å": {"Zn–F": 1.94, "Mn–F": 2.08}, "neighbours": {"Zn": "6 F at 1.94 to 2.14 Å [ZnF₆ octahedron, uneven bonds, angles 73 to 109°]", "Mn": "7 F at 2.08 to 2.37 Å", "F1": "2 Zn at 2.09 and 2.14 Å and 2 Mn at 2.13 and 2.32 Å", "F2": "1 Zn at 1.98 Å and 2 Mn at 2.18 and 2.26 Å", "F3": "1 Zn at 1.94 Å and 2 Mn at 2.16 and 2.37 Å", "F4": "2 Zn at 2.05 and 2.09 Å and 1 Mn at 2.08 Å"}, "shortest_distances_of_other_pairs_Å": {"Zn–Zn": 3.36, "Zn–Mn": 3.36, "Mn–Mn": 3.59}, "lowest_mixture_of_other_formulas": [{"formula": "MnF2", "space_group": "P4_2/mnm", "share_of_atoms": 0.5, "formation_energy_eV_per_atom": -2.953, "structure_is_from": "the Materials Project"}, {"formula": "ZnF2", "space_group": "P4_2/mnm", "share_of_atoms": 0.5, "formation_energy_eV_per_atom": -2.605, "structure_is_from": "the Materials Project"}], "energy_above_that_mixture_meV_per_atom": 49}, "notes_on_the_results": {"notes": ["DFT reaches this structure both by itself and after a learned potential has taken the relaxation's first steps. No distortion of lower symmetry was looked for, except any that an order of spins or orbitals brings, so the crystal may be unstable against one.", "The crystal's relaxation began in space group P1 with 12 atoms in the primitive cell, and ended within 0.03 Å of the higher symmetry of space group Cc.", "Through its 6 F, Zn shares edges with 2 Zn and 2 Mn, and corners with 6 Mn. Through its 7 F, Mn shares edges with 2 Zn and 2 Mn, and corners with 6 Zn and 2 Mn.", "Another structure of this formula, one from Alexandria in space group P2_1/c, lies 46 meV per atom below the crystal. That structure has a formation energy of −2.776 eV per atom and 12.3 Å³ per atom, and is listed with 12 atoms in its primitive cell. On its own mesh of k-points, that structure's gap is 3.2 eV in r²SCAN+U (a full calculation may find another magnetic order, and a gap that differs by about 1 eV).", "Occupations of the d shells' natural orbitals, out of 1 for each spin, with U = 1.7 eV on Mn: Mn, majority 1.00 × 4, 0.99 and minority 0.07, 0.05, 0.03, 0.02 × 2.", "The band gap is indirect, from the zone-boundary point k = (1, 0, 0) to Γ. The least direct gap lies at Γ. Here k is in the reciprocal axes of the conventional cell."]}, "run_times": {"relaxation_and_ground_state": ["The learned potential PET-OMat, first guess at the structure, which DFT may not use (12 atoms): 12 s on 4 vCPUs (AMD EPYC).", "r²SCAN+U single point, 5 runs (12 atoms, 72 k-points, spin-polarised): from 13 s (light settings) to 22 s on 4 vCPUs (AMD EPYC), summing to 81 s.", "r²SCAN+U single point, 11 runs (spin-polarised): from 9 s (12 atoms, 96 k-points, light settings) to 27 s (12 atoms, 288 k-points) on 16 vCPUs, summing to 2.3 min.", "r²SCAN+U relaxation, 6 runs (spin-polarised): from 18 s (12 atoms, 48 k-points, 9 steps) to 39 s (24 atoms, 144 k-points, 2 steps) on 16 vCPUs, summing to 2.5 min.", "r²SCAN+U single point with band energies, 2 runs (12 atoms, 288 k-points, spin-polarised): 22 s (bands at 60 k-points) and 40 s (bands at 245 k-points) on 16 vCPUs.", "Together these used 1.7 vCPU-hours."]}}